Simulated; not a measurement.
{"formula": "NbPt2Cu", "space_group": "I4/mmm", "property": "Bader charges", "method": {"name": "r²SCAN, with Bader's analysis of the density", "program": "our DFT code", "known_error": "In our tests on over 100 crystals, our DFT code's and VASP's mean charges of an element differed by 0.01 e in the median, and by about 0.3 e at most, in perchlorates, where our DFT code's match a calculation with all the electrons."}, "notes": ["A Bader charge is not an oxidation state: in a salt it's usually smaller, and in an alloy it also counts how the atoms share the space.", "Our own script averages the atoms' charges, and gives any maximum of the density on a bond between two like atoms of a non-metal or metalloid to those atoms.", "Electrons between the atoms, as in an electride, count as an atom's unless the density has a maximum there.", "The values leave out spin–orbit coupling."], "structure": {"cell": {"a": 3.915, "c": 7.742}, "sites": [["Nb", "2a", 0, 0, 0], ["Pt", "4d", 0, 0.5, 0.25], ["Cu", "2b", 0, 0, 0.5]], "relaxed_in": "r²SCAN", "starting_structure": "a calculated one from the Alexandria database"}, "values": {"mean_charges_e": {"Nb": 1.58, "Pt": -0.84, "Cu": 0.09}, "mean_basin_volumes_Å3": {"Nb": 12.1, "Pt": 18.0, "Cu": 11.2}}, "ground_state": {"method": "r²SCAN", "program": "our DFT code", "energy_above_hull_meV_per_atom": 26, "magnetic_order": "none"}, "notes_on_the_results": {"notes": ["The remaining notes are on the crystal's structure and ground state.", "The crystal lies 26 meV per atom above another structure of this formula, one from OQMD in space group Pmmn."]}, "run_times": {"this_property": ["Our DFT code, r²SCAN single point with Bader charges (4 atoms, 3,456 k-points): 22 s on 4 vCPUs (AMD EPYC)."]}}